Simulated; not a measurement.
{"formula": "Cs4SrPb3F12", "space_group": "Im-3m", "property": "electric field gradients and quadrupole couplings", "method": {"name": "r²SCAN", "program": "dft", "known_error": "In our tests on 74 crystals, 83 quadrupole couplings of various elements lay typically 10% from the measured ones, and within 25% four times in five, though small ones can be far off."}, "notes": ["The gradients are for atoms at rest. Vzz is the tensor's principal value of largest size. A coupling is the size of eQVzz/h, for the isotope's tabulated quadrupole moment Q (Stone, IAEA, INDC(NDS)-0833, 2021). A site's number counts its element's sites in the structure's order.", "Spin–orbit coupling is left out, which can move the gradients at and beside Pb. In our tests it moved some heavy elements' by next to nothing, and Bi's in Bi₂Se₃ by over half.", "We haven't compared a gradient at Pb with measurement, so the known error doesn't cover it.", "The remaining notes are on the crystal's structure and ground state.", "Without spin–orbit coupling, the gap in r²SCAN of a halide of Tl or Pb is typically about 10% too narrow.", "With spin–orbit coupling a gap in r²SCAN is usually too narrow, so it needn't be nearer the real one than the gap without."], "structure": {"cell": {"a": 9.635}, "sites": [["Cs", "8c", 0.25, 0.25, 0.25], ["Sr", "2a", 0, 0, 0], ["Pb", "6b", 0, 0.5, 0.5], ["F", "12d", 0.25, 0, 0.5], ["F", "12e", 0.2476, 0, 0]], "relaxed_in": "r²SCAN", "starting_structure": "a calculated one from the Alexandria database"}, "values": {"sites": {"Cs": {"Vzz_1e21_V_per_m2": 0.35, "asymmetry": 0.0, "Vzz_axis": "along ⟨111⟩", "isotope": "133Cs", "quadrupole_coupling_size_MHz": 0.029, "highest_NQR_line_MHz": 0.006}, "Sr": {"Vzz_1e21_V_per_m2": 0.0}, "Pb": {"Vzz_1e21_V_per_m2": 2.18, "asymmetry": 0.0}, "F1": {"Vzz_1e21_V_per_m2": 3.7, "asymmetry": 0.0}, "F2": {"Vzz_1e21_V_per_m2": 1.53, "asymmetry": 0.0}}}, "ground_state": {"method": "r²SCAN", "program": "dft", "energy_above_hull_meV_per_atom": 16, "magnetic_order": "none"}, "notes_on_the_results": {"notes": ["Among the atoms of Cs, Vzz lies along 4 different directions."]}, "run_times": {"this_property": ["r²SCAN single point with electric field gradients (20 atoms, 5×5×5 k-mesh): 9 s on 4 vCPUs (AMD EPYC)."]}}